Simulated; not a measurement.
{"material": "Ni(001) on La-ended La₂SiO₅(010) (X1 oxyorthosilicate structure)", "family": "metal films on oxides and halides", "design": {"metal": "Ni(001)", "substrate": "La2SiO5(010):La"}, "interface": "Ni(001) on La-ended La₂SiO₅(010) (X1 oxyorthosilicate structure)", "metal_structure": "fcc", "model": "A clean film on a clean face, at 0 K. It is strained to a common cell with at least six of its atoms to a layer, and never to a smaller one or a multiple of that, even where the two lattices match, so it usually meets the face at many different sites. The work of adhesion is the work to part them, or twice the metal's surface energy if that is less. The contact angle follows from it by the Young–Dupré equation.", "method": "r²SCAN+rVV10 with PAW at 450 eV, in the DFT code. The learned potential PET-MAD searched for the face's reconstruction and the film's placing, and DFT relaxed the lowest that it found, with the ceramic's lower half held and the film's outer layers rigid. There is no dipole correction. Each material's crystal and surface energy, and an insulator's band edges, were calculated once beforehand, and aren't among this design's timed runs.", "check_against_measurements": {"summary": "The work of adhesion was compared with published wetting, mostly read at second hand (Harding 1970, Ogino 1973, Li 1992, Gladkikh 2015, and others). Nearly all is of liquid drops, whose works were divided by 0.78, the median ratio of the liquids' measured tensions to the calculated surface energies. On 46 pairs, changes were 0.73 J/m² off, against 0.84 for predicting none, but changes of substrate alone were no better than predicting none, and Fe, Co and Ni on silica came out about 1 J/m² too low. So the least change is supported only for a change of metal. A single contact angle, fitted to all pairs, does better, at 0.60. Pairs that reacted in the laboratory were left out, though some are allowed here, such as Ti on MgO. The angle was not scored, and the height and the barrier are unchecked. Three pairs that were found later, on Y₂O₃ and BaTiO₃, were missed by 0.4 to 0.6 J/m², and leave those figures nearly as they are. Only 16 of the listed crystals were compared, so the rest are unchecked, as are films of Sb, Bi and compounds.", "properties": {"work of adhesion": {"bar": "missed, with an error in a change of 0.73 J/m² where at most 0.45 was allowed, and 73% of signs right where 80% were needed", "least_change_taken_as_resolved": "0.8 J/m²"}}, "failed": {"a work of adhesion's change between two substrates": "an error in a change of 0.68 J/m², against a bar of 0.45 and 0.60 for predicting no change"}}, "warnings": ["This face's ending names its highest atoms, or an ionic crystal's highest cation, which needn't make up its whole outer plane.", "The pair was screened for reactions by a potential with no spin, which can miss this metal's."], "work_of_adhesion_J_per_m2": 1.29, "work_to_part_J_per_m2": 1.29, "work_to_part_before_sides_relax_J_per_m2": 1.89, "work_to_part_by_PET_MAD_J_per_m2": 0.93, "given_back_as_sides_relax_J_per_m2": {"film": 0.22, "ceramic": 0.38}, "contact_angle_degrees": 124, "metal_surface_energy_J_per_m2": 2.91, "ceramic_surface_energy_mean_of_both_faces_J_per_m2": 1.41, "first_layer_above_highest_ceramic_atom_angstrom": 1.69, "first_layer_to_nearest_ceramic_atom": {"Ni–La": {"least_angstrom": 2.44, "mean_angstrom": 3.2, "film_atoms": 20, "film_atoms_near_the_least": 3, "near_means_within_angstrom": 0.35}, "Ni–O": {"least_angstrom": 1.94, "mean_angstrom": 2.7, "film_atoms": 20, "film_atoms_near_the_least": 9, "near_means_within_angstrom": 0.35}, "Ni–Si": {"least_angstrom": 4.44, "mean_angstrom": 5.24, "film_atoms": 20, "film_atoms_near_the_least": 4, "near_means_within_angstrom": 0.35}}, "in_the_top_angstrom_of_a_cell_of_the_bare_face": "2 La and 4 O", "area_angstrom2": 123.8, "film_principal_strains": [0.0482, -0.0168], "angle_as_laid_between_film_shortest_in_plane_bond_and_face_shortest_repeat_degrees": 43.3, "k_mesh": [4, 2, 1], "electron_barrier_with_HSE06_edges_eV": 2.47, "ceramic_HSE06_gap_on_its_mesh_eV": 6.28, "barrier_range_over_the_middle_atoms_eV": 0.75, "barrier_definition": "The bulk's HSE06 conduction edge, lined up on the electrostatic potential at the slab's middle atoms, less the slab's r²SCAN+rVV10 Fermi level. The range is the span of those atoms' line-ups. That span is between single sites of a thin, relaxed slab, and isn't the mean's error. In 173 test designs the innermost atoms alone moved the mean by at most about 0.25 eV.", "bulk_HSE06_and_r2SCAN_edges_seconds_on_16_CPUs": 377, "crystals": ["La₂SiO₅ is indexed in P21/c, with a = 9.288 Å, b = 7.463 Å, c = 7.031 Å, β = 108.5°, as DFT relaxed it. It started from the Materials Project's entry mp-5152, which PET-MAD relaxed first."], "structure_relaxed_by_PET_MAD": {"cell_angstrom": [[7.031, 0.0, 0.0], [-1.126, 17.612, 0.0], [0.0, 0.0, 32.499]], "elements": ["La", "La", "O", "O", "O", "O", "La", "La", "O", "O", "O", "O", "La", "La", "O", "O", "O", "O", "La", "La", "Si", "Si", "O", "O", "O", "O", "O", "O", "O", "O", "Si", "Si", "La", "La", "O", "O", "O", "O", "La", "La", "O", "O", "O", "O", "La", "La", "O", "O", "O", "O", "La", "La", "Si", "Si", "O", "O", "O", "O", "O", "O", "O", "O", "Si", "Si", "La", "La", "O", "O", "O", "O", "La", "La", "O", "O", "O", "O", "La", "La", "O", "O", "O", "O", "La", "La", "Si", "Si", "O", "O", "O", "O", "O", "O", "O", "O", "Si", "Si", "La", "La", "O", "O", "O", "O", "La", "La", "O", "O", "O", "O", "La", "La", "O", "O", "O", "O", "La", "La", "Si", "Si", "O", "O", "O", "O", "O", "O", "O", "O", "Si", "Si", "Ni", "Ni", "Ni", "Ni", "Ni", "Ni", "Ni", "Ni", "Ni", "Ni", "Ni", "Ni", "Ni", "Ni", "Ni", "Ni", "Ni", "Ni", "Ni", "Ni", "Ni", "Ni", "Ni", "Ni", "Ni", "Ni", "Ni", "Ni", "Ni", "Ni", "Ni", "Ni", "Ni", "Ni", "Ni", "Ni", "Ni", "Ni", "Ni", "Ni", "Ni", "Ni", "Ni", "Ni", "Ni", "Ni", "Ni", "Ni", "Ni", "Ni", "Ni", "Ni", "Ni", "Ni", "Ni", "Ni", "Ni", "Ni", "Ni", "Ni", "Ni", "Ni", "Ni", "Ni", "Ni", "Ni", "Ni", "Ni", "Ni", "Ni", "Ni", "Ni", "Ni", "Ni", "Ni", "Ni", "Ni", "Ni", "Ni", "Ni"], "positions_angstrom": [[6.32, 13.342, 19.793], [3.242, 4.817, 19.834], [1.681, 14.233, 20.265], [5.448, 5.76, 19.836], [4.076, 12.347, 20.268], [1.018, 3.666, 20.275], [1.336, 16.662, 19.635], [5.363, 8.087, 19.577], [0.133, 9.476, 18.7], [4.156, 0.52, 18.699], [3.038, 7.473, 19.888], [-0.867, 15.745, 19.79], [4.824, 16.415, 17.968], [1.86, 7.753, 17.933], [0.52, 12.109, 18.025], [4.542, 3.244, 18.196], [4.995, 14.049, 17.932], [2.022, 5.382, 17.934], [2.858, 13.081, 18.418], [-0.224, 4.441, 18.371], [0.374, 10.555, 17.543], [4.432, 1.705, 17.646], [2.548, 15.5, 17.662], [-0.339, 6.886, 17.567], [0.208, 16.608, 17.31], [4.292, 7.834, 17.254], [1.704, 10.055, 16.732], [5.783, 1.218, 16.837], [6.2, 10.582, 16.419], [3.25, 1.799, 16.483], [1.419, 15.811, 16.491], [5.505, 7.03, 16.45], [5.953, 13.024, 16.046], [3.002, 4.223, 16.115], [3.701, 12.161, 16.128], [0.74, 3.381, 16.156], [1.008, 14.349, 15.919], [5.154, 5.487, 16.058], [3.958, 9.778, 15.721], [1.001, 0.99, 15.788], [5.207, 16.746, 15.162], [2.233, 7.963, 15.117], [1.853, 16.801, 15.295], [5.842, 7.928, 15.15], [0.431, 9.765, 14.33], [4.505, 0.974, 14.401], [4.778, 14.246, 14.252], [1.842, 5.435, 14.267], [0.255, 12.146, 14.2], [4.327, 3.365, 14.242], [2.462, 13.119, 14.311], [6.546, 4.314, 14.315], [4.987, 15.823, 13.856], [2.034, 7.003, 13.839], [2.631, 10.606, 13.772], [6.715, 1.805, 13.79], [5.099, 9.984, 13.521], [2.137, 1.162, 13.539], [3.738, 16.41, 12.985], [0.79, 7.572, 12.946], [-0.807, 15.792, 12.78], [3.277, 6.976, 12.771], [3.848, 10.58, 12.667], [0.895, 1.774, 12.667], [-0.699, 13.325, 12.341], [3.38, 4.519, 12.341], [1.567, 14.212, 12.32], [5.646, 5.406, 12.32], [4.031, 12.16, 12.268], [1.079, 3.354, 12.268], [1.403, 16.638, 12.122], [5.482, 7.832, 12.122], [-0.038, 9.695, 11.376], [4.041, 0.889, 11.376], [3.566, 9.663, 11.379], [0.614, 0.857, 11.379], [4.924, 16.457, 10.564], [1.971, 7.651, 10.564], [0.673, 12.131, 10.448], [4.752, 3.325, 10.448], [5.1, 14.088, 10.501], [2.148, 5.282, 10.501], [2.81, 13.415, 10.467], [-0.143, 4.609, 10.467], [0.323, 10.572, 10.079], [4.402, 1.766, 10.079], [2.702, 15.889, 9.864], [-0.251, 7.083, 9.864], [0.261, 16.396, 10.015], [4.339, 7.59, 10.015], [1.501, 9.789, 9.232], [5.58, 0.983, 9.232], [6.16, 10.721, 8.947], [3.207, 1.915, 8.947], [1.354, 15.91, 8.93], [5.432, 7.104, 8.93], [6.147, 13.187, 8.369], [3.194, 4.381, 8.369], [3.709, 12.384, 8.479], [0.756, 3.578, 8.479], [1.309, 14.39, 8.367], [5.388, 5.584, 8.367], [3.894, 10.088, 8.968], [0.941, 1.282, 8.968], [5.524, 15.648, 8.183], [2.572, 6.842, 8.183], [1.241, 17.03, 7.728], [5.32, 8.224, 7.728], [0.509, 9.664, 6.802], [4.588, 0.858, 6.802], [5.055, 13.892, 6.354], [2.102, 5.086, 6.354], [0.898, 11.998, 6.811], [4.977, 3.192, 6.811], [2.644, 13.29, 6.644], [6.723, 4.484, 6.644], [5.242, 15.512, 6.583], [2.289, 6.706, 6.583], [3.21, 9.609, 6.786], [0.258, 0.803, 6.786], [5.569, 9.374, 5.5], [2.617, 0.568, 5.5], [3.898, 16.265, 6.141], [0.946, 7.459, 6.141], [-0.388, 16.039, 5.8], [3.69, 7.233, 5.8], [4.414, 8.622, 6.276], [0.335, 17.428, 6.276], [2.472, 18.625, 21.965], [6.011, 18.482, 21.952], [4.161, 20.284, 21.972], [2.357, 22.016, 22.155], [7.667, 20.267, 21.734], [5.946, 21.962, 21.757], [4.229, 23.635, 21.747], [1.948, 25.661, 21.686], [7.389, 23.884, 21.981], [5.636, 25.617, 22.035], [3.81, 27.316, 21.986], [2.04, 28.97, 21.656], [7.207, 27.406, 21.908], [5.415, 29.079, 22.018], [3.404, 30.945, 21.864], [1.582, 32.664, 21.774], [7.208, 30.718, 21.816], [4.807, 33.147, 21.644], [4.156, 16.972, 21.864], [7.902, 16.864, 22.118], [2.641, 16.767, 23.614], [6.103, 16.797, 23.63], [4.269, 18.564, 23.606], [2.406, 20.294, 23.636], [7.761, 18.635, 23.596], [5.944, 20.303, 23.562], [4.161, 22.052, 23.591], [2.208, 23.873, 23.539], [7.55, 22.078, 23.596], [5.709, 23.824, 23.601], [3.806, 25.547, 23.521], [1.981, 27.362, 23.509], [7.403, 25.618, 23.595], [5.503, 27.354, 23.638], [3.603, 29.15, 23.577], [1.754, 30.893, 23.602], [7.196, 29.139, 23.549], [5.237, 30.957, 23.461], [3.356, 32.666, 23.501], [6.877, 32.603, 23.535], [2.531, 18.558, 25.266], [6.047, 18.558, 25.266], [4.177, 20.319, 25.266], [2.306, 22.08, 25.266], [7.692, 20.319, 25.266], [5.822, 22.08, 25.266], [3.951, 23.841, 25.266], [2.081, 25.602, 25.266], [7.467, 23.841, 25.266], [5.597, 25.602, 25.266], [3.726, 27.364, 25.266], [1.856, 29.125, 25.266], [7.242, 27.364, 25.266], [5.371, 29.125, 25.266], [3.501, 30.886, 25.266], [1.63, 32.647, 25.266], [7.017, 30.886, 25.266], [5.146, 32.647, 25.266], [4.402, 16.796, 25.266], [7.917, 16.796, 25.266], [2.644, 16.796, 26.999], [6.16, 16.796, 26.999], [4.289, 18.558, 26.999], [2.419, 20.319, 26.999], [7.805, 18.558, 26.999], [5.934, 20.319, 26.999], [4.064, 22.08, 26.999], [2.194, 23.841, 26.999], [7.58, 22.08, 26.999], [5.709, 23.841, 26.999], [3.839, 25.602, 26.999], [1.968, 27.364, 26.999], [7.354, 25.602, 26.999], [5.484, 27.364, 26.999], [3.614, 29.125, 26.999], [1.743, 30.886, 26.999], [7.129, 29.125, 26.999], [5.259, 30.886, 26.999], [3.388, 32.647, 26.999], [6.904, 32.647, 26.999]]}, "structure_relaxed_by_DFT": {"cell_angstrom": [[7.031, 0.0, 0.0], [-1.126, 17.612, 0.0], [0.0, 0.0, 32.499]], "elements": ["La", "La", "O", "O", "O", "O", "La", "La", "O", "O", "O", "O", "La", "La", "O", "O", "O", "O", "La", "La", "Si", "Si", "O", "O", "O", "O", "O", "O", "O", "O", "Si", "Si", "La", "La", "O", "O", "O", "O", "La", "La", "O", "O", "O", "O", "La", "La", "O", "O", "O", "O", "La", "La", "Si", "Si", "O", "O", "O", "O", "O", "O", "O", "O", "Si", "Si", "La", "La", "O", "O", "O", "O", "La", "La", "O", "O", "O", "O", "La", "La", "O", "O", "O", "O", "La", "La", "Si", "Si", "O", "O", "O", "O", "O", "O", "O", "O", "Si", "Si", "La", "La", "O", "O", "O", "O", "La", "La", "O", "O", "O", "O", "La", "La", "O", "O", "O", "O", "La", "La", "Si", "Si", "O", "O", "O", "O", "O", "O", "O", "O", "Si", "Si", "Ni", "Ni", "Ni", "Ni", "Ni", "Ni", "Ni", "Ni", "Ni", "Ni", "Ni", "Ni", "Ni", "Ni", "Ni", "Ni", "Ni", "Ni", "Ni", "Ni", "Ni", "Ni", "Ni", "Ni", "Ni", "Ni", "Ni", "Ni", "Ni", "Ni", "Ni", "Ni", "Ni", "Ni", "Ni", "Ni", "Ni", "Ni", "Ni", "Ni", "Ni", "Ni", "Ni", "Ni", "Ni", "Ni", "Ni", "Ni", "Ni", "Ni", "Ni", "Ni", "Ni", "Ni", "Ni", "Ni", "Ni", "Ni", "Ni", "Ni", "Ni", "Ni", "Ni", "Ni", "Ni", "Ni", "Ni", "Ni", "Ni", "Ni", "Ni", "Ni", "Ni", "Ni", "Ni", "Ni", "Ni", "Ni", "Ni", "Ni"], "positions_angstrom": [[6.311, 13.346, 19.708], [3.246, 4.812, 19.763], [1.677, 14.245, 20.163], [5.462, 5.722, 19.772], [4.078, 12.406, 20.188], [1.028, 3.704, 20.176], [1.322, 16.602, 19.581], [5.372, 8.011, 19.484], [0.144, 9.449, 18.685], [4.144, 0.52, 18.705], [3.072, 7.427, 19.809], [-0.866, 15.725, 19.766], [4.817, 16.426, 17.984], [1.857, 7.729, 17.874], [0.515, 12.092, 17.993], [4.519, 3.241, 18.148], [4.995, 14.072, 17.866], [2.019, 5.37, 17.871], [2.851, 13.097, 18.353], [-0.214, 4.406, 18.3], [0.384, 10.53, 17.528], [4.427, 1.686, 17.63], [2.568, 15.523, 17.596], [-0.338, 6.87, 17.498], [0.215, 16.609, 17.271], [4.296, 7.821, 17.193], [1.724, 10.045, 16.725], [5.796, 1.207, 16.849], [6.205, 10.545, 16.406], [3.254, 1.755, 16.457], [1.418, 15.807, 16.438], [5.505, 7.014, 16.379], [5.966, 12.998, 16.025], [3.016, 4.183, 16.091], [3.714, 12.14, 16.113], [0.745, 3.353, 16.139], [1.018, 14.315, 15.925], [5.149, 5.464, 16.013], [3.956, 9.769, 15.699], [0.987, 0.967, 15.761], [5.167, 16.753, 15.153], [2.201, 7.959, 15.118], [1.812, 16.765, 15.202], [5.83, 7.903, 15.071], [0.436, 9.754, 14.318], [4.505, 0.958, 14.383], [4.772, 14.235, 14.247], [1.835, 5.422, 14.262], [0.257, 12.142, 14.175], [4.325, 3.353, 14.21], [2.468, 13.111, 14.296], [6.552, 4.3, 14.292], [4.979, 15.815, 13.849], [2.028, 6.993, 13.836], [2.629, 10.605, 13.767], [6.71, 1.803, 13.781], [5.101, 9.983, 13.514], [2.137, 1.159, 13.531], [3.741, 16.396, 12.952], [0.796, 7.564, 12.922], [-0.8, 15.787, 12.786], [3.283, 6.972, 12.778], [3.848, 10.58, 12.667], [0.895, 1.774, 12.667], [-0.699, 13.325, 12.341], [3.38, 4.519, 12.341], [1.567, 14.212, 12.32], [5.646, 5.406, 12.32], [4.031, 12.16, 12.268], [1.079, 3.354, 12.268], [1.403, 16.638, 12.122], [5.482, 7.832, 12.122], [-0.038, 9.695, 11.376], [4.041, 0.889, 11.376], [3.566, 9.663, 11.379], [0.614, 0.857, 11.379], [4.924, 16.457, 10.564], [1.971, 7.651, 10.564], [0.673, 12.131, 10.448], [4.752, 3.325, 10.448], [5.1, 14.088, 10.501], [2.148, 5.282, 10.501], [2.81, 13.415, 10.467], [-0.143, 4.609, 10.467], [0.323, 10.572, 10.079], [4.402, 1.766, 10.079], [2.702, 15.889, 9.864], [-0.251, 7.083, 9.864], [0.261, 16.396, 10.015], [4.339, 7.59, 10.015], [1.501, 9.789, 9.232], [5.58, 0.983, 9.232], [6.16, 10.721, 8.947], [3.207, 1.915, 8.947], [1.354, 15.91, 8.93], [5.432, 7.104, 8.93], [6.147, 13.187, 8.369], [3.194, 4.381, 8.369], [3.709, 12.384, 8.479], [0.756, 3.578, 8.479], [1.309, 14.39, 8.367], [5.388, 5.584, 8.367], [3.894, 10.088, 8.968], [0.941, 1.282, 8.968], [5.524, 15.648, 8.183], [2.572, 6.842, 8.183], [1.241, 17.03, 7.728], [5.32, 8.224, 7.728], [0.509, 9.664, 6.802], [4.588, 0.858, 6.802], [5.055, 13.892, 6.354], [2.102, 5.086, 6.354], [0.898, 11.998, 6.811], [4.977, 3.192, 6.811], [2.644, 13.29, 6.644], [6.723, 4.484, 6.644], [5.242, 15.512, 6.583], [2.289, 6.706, 6.583], [3.21, 9.609, 6.786], [0.258, 0.803, 6.786], [5.569, 9.374, 5.5], [2.617, 0.568, 5.5], [3.898, 16.265, 6.141], [0.946, 7.459, 6.141], [-0.388, 16.039, 5.8], [3.69, 7.233, 5.8], [4.414, 8.622, 6.276], [0.335, 17.428, 6.276], [2.496, 18.616, 21.941], [6.024, 18.522, 21.931], [4.154, 20.325, 21.954], [2.352, 22.062, 22.166], [7.71, 20.267, 21.691], [5.948, 21.984, 21.731], [4.236, 23.639, 21.724], [1.964, 25.707, 21.647], [7.416, 23.89, 21.997], [5.637, 25.616, 22.024], [3.807, 27.342, 21.982], [1.984, 29.033, 21.645], [7.213, 27.422, 21.891], [5.409, 29.111, 22.03], [3.433, 30.957, 21.867], [1.621, 32.678, 21.763], [7.149, 30.776, 21.81], [4.889, 33.053, 21.683], [4.241, 16.926, 21.895], [7.904, 16.895, 22.12], [2.656, 16.794, 23.6], [6.109, 16.827, 23.621], [4.28, 18.584, 23.587], [2.417, 20.306, 23.621], [7.765, 18.654, 23.588], [5.952, 20.321, 23.534], [4.17, 22.065, 23.589], [2.208, 23.911, 23.534], [7.551, 22.088, 23.58], [5.722, 23.838, 23.599], [3.821, 25.572, 23.514], [1.987, 27.379, 23.509], [7.408, 25.645, 23.583], [5.514, 27.362, 23.621], [3.6, 29.162, 23.562], [1.751, 30.902, 23.588], [7.198, 29.151, 23.549], [5.247, 30.969, 23.482], [3.368, 32.673, 23.533], [6.893, 32.639, 23.524], [2.538, 18.576, 25.29], [6.054, 18.576, 25.29], [4.183, 20.337, 25.29], [2.313, 22.098, 25.29], [7.699, 20.337, 25.29], [5.828, 22.098, 25.29], [3.958, 23.86, 25.29], [2.088, 25.621, 25.29], [7.474, 23.86, 25.29], [5.603, 25.621, 25.29], [3.733, 27.382, 25.29], [1.862, 29.143, 25.29], [7.248, 27.382, 25.29], [5.378, 29.143, 25.29], [3.508, 30.904, 25.29], [1.637, 32.666, 25.29], [7.023, 30.904, 25.29], [5.153, 32.666, 25.29], [4.408, 16.815, 25.29], [7.924, 16.815, 25.29], [2.65, 16.815, 27.023], [6.166, 16.815, 27.023], [4.296, 18.576, 27.023], [2.425, 20.337, 27.023], [7.811, 18.576, 27.023], [5.941, 20.337, 27.023], [4.071, 22.098, 27.023], [2.2, 23.86, 27.023], [7.586, 22.098, 27.023], [5.716, 23.86, 27.023], [3.845, 25.621, 27.023], [1.975, 27.382, 27.023], [7.361, 25.621, 27.023], [5.491, 27.382, 27.023], [3.62, 29.143, 27.023], [1.75, 30.904, 27.023], [7.136, 29.143, 27.023], [5.265, 30.904, 27.023], [3.395, 32.666, 27.023], [6.911, 32.666, 27.023]]}, "notes_on_the_results": {"warnings": ["The ceramic's top, from which the height is taken, is at its highest O, and 0.41 Å above the bare face's. Of the atoms in its outer 1 Å, 3 of 8 O have risen by 0.41 to 0.43 Å and 1 of 4 La has risen by 0.13 Å. The rest have kept their heights within 0.1 Å."]}, "run_times": ["search of a film's placings with PET-MAD (208 atoms): 180 s on 16 vCPUs (AMD EPYC).", "r²SCAN+rVV10 relaxation of a slab (208 atoms): 1,440 s on 60 vCPUs (AMD EPYC).", "r²SCAN+rVV10 relaxation of a slab, 4 runs (80 to 128 atoms): 190 to 3,846 s each on 16 vCPUs (AMD EPYC).", "r²SCAN+rVV10 levels of a slab (208 atoms): 523 s on 60 vCPUs (AMD EPYC)."]}